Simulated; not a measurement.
{"formula": "NiSi", "space_group": "Pnma", "property": "the elastic constants, and the bulk, shear and Young's moduli", "method": {"name": "small strains, starting from the crystal as relaxed in r²SCAN+D3", "program": "our DFT code", "run_in": "r²SCAN+D3", "as_run": ["Our DFT code strained the relaxed crystal, in r²SCAN+D3."], "in_general": "The cell is strained slightly along each independent direction, its atoms are relaxed, and the elastic constants are read from the stresses, in the ground state's own method and magnetic order. The moduli are Hill's means for a dense polycrystal at 0 K. They say how a perfect crystal gives at first, and nothing of when it yields or breaks. Our DFT code, VASP or ABINIT gives the forces and stresses, and our own scripts fit the constants to them. Outside our DFT code they also relax the atoms, and they correct VASP's stress for its cutoff."}, "notes": ["Our DFT code strained the relaxed crystal, in r²SCAN+D3."], "caution": "Some of these results are doubtful; see the notes after them.", "values": {"bulk_modulus_in_GPa": 186, "shear_modulus_in_GPa": 94, "Young's_modulus_in_GPa": 242}, "structure": {"cell": {"a": 5.08, "b": 3.338, "c": 5.522}, "sites": [["Ni", "4c", 0.0085, 0.25, 0.188], ["Si", "4c", 0.178, 0.25, 0.5846]], "relaxed_in": "r²SCAN+D3", "starting_structure": "a measured one from the Crystallography Open Database"}, "notes_on_the_results": {"notes": ["Elastic constants in GPa (atoms relaxed under strains of about 2%, x along a and y in the plane of a and b): C₁₁ = 306, C₁₂ = 182, C₁₃ = 96.0, C₂₂ = 252, C₂₃ = 161, C₃₃ = 257, C₄₄ = 127, C₅₅ = 149, C₆₆ = 149.", "A polycrystal, by Hill's mean: bulk modulus 186 GPa, shear modulus 94.3 GPa, Young's modulus 242 GPa, Poisson's ratio 0.28. The crystal is so anisotropic that the mean is only a rough guide, since Reuss's and Voigt's bounds put the shear modulus between 78.7 and 110 GPa."]}, "run_times": {"this_calculation": ["Our DFT code, r²SCAN+D3 relaxation in a fixed cell for the elastic constants, 6 runs (8 atoms, 3,120 k-points): from 70 s (4 steps) to 92 s (5 steps) on 16 vCPUs (AMD EPYC), summing to 8.2 min."]}}